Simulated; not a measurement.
{"formula": "CaLa5Zn4", "space_group": "P4/mmm", "property": "magnetic ground state among collinear orders", "method": {"name": "r²SCAN", "program": "dft", "known_error": "On metals with no moment on V to Ni or in an f shell in our tests, it told rightly whether a magnet has a net moment or is an antiferromagnet in 4 of 7, gave moments to 7 of 18 that have no magnetic order, and made weak magnets' moments several times too large. Its competing phases and elements may have used any of our builds. Put on one zero, their energies agreed within 0.13 meV per atom in nine of ten, but about one magnetic run in fifty ended in another state."}, "notes": ["The moments are spins alone, and a site's is that within a sphere whose radius is about 0.4 of its atom's shortest bond.", "A label such as La1 counts that element's sites, in the structure's order.", "The polarisation is averaged over about 0.1 eV."], "caution": "Some of these results are doubtful; see the notes after them.", "structure": {"cell": {"a": 3.793, "c": 20.417}, "sites": [["Ca", "1a", 0, 0, 0], ["La", "1d", 0.5, 0.5, 0.5], ["La", "2h", 0.5, 0.5, 0.143], ["La", "2h", 0.5, 0.5, 0.3183], ["Zn", "2g", 0, 0, 0.2269], ["Zn", "2g", 0, 0, 0.409]], "relaxed_in": "r²SCAN", "starting_structure": "a calculated one from the Alexandria database"}, "values": {"magnetic_order": "ferrimagnetic", "kind_of_order_is_decided_in_this_method": true, "net_moment_μB_per_formula_unit": 0.12, "magnetisation_T": 0.005, "site_moments_μB": {"La1": 0.04, "La2": [0.2, -0.2]}, "spin_polarisation_at_fermi_level_percent": 1, "list_of_orders": [{"order": "the ground state's order (spins opposed in all of the La2–La2 pairs at 5.80 Å)", "energy_meV_per_magnetic_atom": -13.5}, {"order": "parallel spins (no moment on La)", "energy_meV_per_magnetic_atom": -1.1}, {"order": "no moments", "energy_meV_per_magnetic_atom": 0}]}, "ground_state": {"method": "r²SCAN", "program": "dft", "energy_above_hull_meV_per_atom": 18}, "notes_on_the_results": {"notes": ["By their coarse meshes of k-points, the list's energies can be several meV off.", "Spins are parallel out to 5.36 Å, and opposed in all of the La2–La2 pairs at 5.84 Å and in all at 6.96 Å. DFT often gives a metal weak moments that the real one lacks, so this one's may not be real.", "This is the lowest state found from 11 collinear starts. The list's distances and energies, per magnetic atom, are from rougher runs with fewer k-points, on the structure relaxed from parallel spins. With the two compared states relaxed and with the full k-points, this state lies 13.4 meV per magnetic atom below the state without moments. The atoms that count as magnetic here are 2/5 of the La."]}}